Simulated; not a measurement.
{"formula": "NaClO2", "space_group": "C2/c", "property": "electric field gradients and quadrupole couplings", "method": {"name": "r²SCAN", "program": "dft", "known_error": "In our tests on 74 crystals, 83 quadrupole couplings of various elements lay typically 10% from the measured ones, and within 25% four times in five, though small ones can be far off."}, "notes": ["The gradients are for atoms at rest. Vzz is the tensor's principal value of largest size. A coupling is the size of eQVzz/h, for the isotope's tabulated quadrupole moment Q (Stone, IAEA, INDC(NDS)-0833, 2021).", "The remaining notes are on the crystal's structure and ground state.", "The gap in r²SCAN is typically 20 to 30% too narrow, by our tests."], "caution": "Some of these results are doubtful; see the notes after them.", "structure": {"cell": {"a": 6.517, "b": 6.386, "c": 6.43, "beta": 118.31}, "sites": [["Na", "4e", 0, 0.1294, 0.25], ["Cl", "4e", 0, 0.649, 0.25], ["O", "8f", 0.136, 0.2069, 0.6583]], "relaxed_in": "r²SCAN", "starting_structure": "a calculated one from the Materials Project"}, "values": {"sites": {"Na": {"Vzz_1e21_V_per_m2": 0.58, "asymmetry": 0.91, "isotope": "23Na", "quadrupole_coupling_size_MHz": 1.46, "highest_NQR_line_MHz": 0.826}, "Cl": {"Vzz_1e21_V_per_m2": -51.9, "asymmetry": 0.47, "Vzz_axis": "at 90° to its shortest bond (to O)", "isotope": "35Cl", "quadrupole_coupling_size_MHz": 103, "highest_NQR_line_MHz": 53.1}, "O": {"Vzz_1e21_V_per_m2": 24.5, "asymmetry": 0.41, "isotope": "17O", "quadrupole_coupling_size_MHz": 15.2, "highest_NQR_line_MHz": 4.42}}}, "ground_state": {"method": "r²SCAN", "program": "dft", "energy_above_hull_meV_per_atom": 339, "magnetic_order": "none"}, "notes_on_the_results": {"notes": ["By Löwdin's projections, Cl's p orbital along the axis of Vzz holds 1.98 electrons, and the two across it 1.10 each on average. These counts move charge from anions to cations, so they compare only between sites with like neighbours, and to about 0.03 electron. In our tests such counts followed large changes of a gradient, but not always those of about 10%.", "Where the asymmetry is near 1, Vzz's sign and axis say little."]}, "run_times": {"this_property": ["r²SCAN single point with electric field gradients (8 atoms, 360 k-points): 9 s on 4 vCPUs (AMD EPYC).", "r²SCAN single point (8 atoms, 360 k-points): 14 s on 4 vCPUs (AMD EPYC).", "Together these used 92 vCPU-seconds."]}}